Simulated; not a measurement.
{"formula": "ScB2C", "space_group": "Pbam", "property": "optical response and colour of a metal", "method": {"name": "r²SCAN", "program": "dft", "known_error": "In our tests on 21 metals, its reflectance near 633 nm missed the measured one by 4 percentage points in the median, but by 19 to 28 in copper, TiN and AuAl₂, and in an earlier test by 38 in VN."}, "notes": ["The spectrum is that of independent particles, without local fields or spin–orbit coupling. The free electrons' damping isn't calculated, but taken as 0.1 eV. The transitions between bands are smeared by 0.1 eV, and their lifetimes, which would smooth peaks and dips, are left out.", "A reflectance is a flat surface's at normal incidence, and the colour is that of its mirror reflection in daylight. They and ε are means over polarisations. The film is free-standing and has that mean ε, and the sunlight is AM1.5G. The sphere is far smaller than the wavelength, and a value for a range is a mean over photon energy. The dip is the lowest clear local minimum from 390 to 750 nm, and its place is only rough.", "The lowest plasmon is taken as the first energy at which ε₁ rises through zero with an ε₂ under 2, or under 5 if that zero is sharp. The strongest peak of energy loss can lie far higher. Over 8 eV ε₁ often grazes zero, so the plasmon can be many eV wide, and another zero could have counted. Its energy hasn't been tested against measurement."], "structure": {"cell": {"a": 6.56, "b": 6.69, "c": 3.391}, "sites": [["Sc", "4g", 0.1897, 0.1933, 0], ["B", "4h", 0.0955, 0.9079, 0.5], ["B", "4h", 0.1529, 0.4678, 0.5], ["C", "4h", 0.0407, 0.6796, 0.5]], "relaxed_in": "r²SCAN", "starting_structure": "a guess, made by putting other elements into another crystal's structure, and relaxing or resizing it with learned potentials"}, "values": {"unscreened_plasma_energy_of_free_electrons_eV": 4.12, "least_unscreened_plasma_energy_over_polarisations_eV": 3.3, "polarisation_of_plasmon_and_onset": "along c", "lowest_plasmon_eV": 18.44, "interband_onset_eV": null, "reflectance_percent": {"450 nm": 30, "550 nm": 35, "633 nm": 40, "650 nm": 41}, "permittivity_at_633_nm": {"ε1": 1.2, "ε2": 9.0}, "dip_in_reflectance": {"wavelength_nm": 450, "reflectance_percent": 30}, "interband_ε2": {"0.5 eV": 31, "0.75 eV": 23, "1 eV": 15, "1.25 eV": 13, "1.5 eV": 12, "2 eV": 8.6, "3 eV": 7.5, "5 eV": 7.4}, "colour_CIELAB": {"L*": 66, "a*": 2, "b*": 7, "C*": 7}, "sunlight_absorbed_by_an_opaque_piece_percent": 53, "daylight_through_a_10_nm_film_percent": 48, "width_of_hyperbolic_range_eV": 0.0, "absorption_of_a_small_sphere_in_water_um2_per_um3": {"400 to 700 nm": 20, "700 to 1350 nm": 9.2}, "mean_interband_ε2_from_800_to_2500_nm": 18}, "ground_state": {"method": "r²SCAN", "program": "dft", "energy_above_hull_meV_per_atom": 19, "magnetic_order": "none"}, "notes_on_the_results": {"notes": ["The free electrons' plasma energy is 4.12 eV (3.9 along a, 3.3 along b and 5.0 along c). The plasmon is given for light polarised along c, where the crystal conducts best. That polarisation's ε₁ first rises through zero at 2.40 eV, but with an ε₂ of 5.4 that is too damped to count as a plasmon. The lowest zero that is sharp, or has little loss, is the plasmon at 18.44 eV.", "Up to 8 eV, the mean ε₂ of the transitions between bands has a local peak of 9.2 at 4.2 eV. For light polarised along c, the ε₂ of the transitions between bands is already over 1 at 0.3 eV, the lowest energy that is looked at, so no onset is given. A clear window, in which it stays under 1 just above the plasmon, is looked for only where the plasmon lies under 5 eV.", "At 633 nm, by axis, ε is 3.5 + 8.4i along a, 2.6 + 12i along b and −2.5 + 7.0i along c. Depending on the polarisation, it reflects 33% along a, 41% along b and 46% along c, a contrast of 12 points by the unrounded values.", "The absorption of a small sphere of it in water has no strong, clear peak between 0.5 and 5 eV, but rises to 49 μm² per μm³ by 5 eV. The sphere's plasmon needs ε₁ near −3.5 and a small ε₂.", "From 0.72 eV to 2.39 eV, ε₁ is negative for one polarisation and positive for another, and that is the widest of several such stretches. But to count as hyperbolic it has to be larger in size than ε₂ in both, and no such range is 0.05 eV wide. Within that stretch it comes nearest at 1.23 eV, where ε is −2.1 + 13i along a, 7.7 + 16i along b and −17 + 12i along c."]}, "run_times": {"this_property": ["r²SCAN single point with independent-particle optics (16 atoms, 400 k-points, 200-point k-mesh for the optics, 116 bands, k·p interpolation between the k-points): 88 s on 4 vCPUs (AMD EPYC)."]}}